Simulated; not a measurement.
{"formula": "Zr3Al2", "space_group": "P4_2/mnm", "property": "electron–phonon coupling and superconductivity", "method": {"name": "Harmonic phonons and their coupling to the electrons by linear response in r²SCAN, without spin–orbit coupling, and then the isotropic Eliashberg equations, with an assumed μ* of 0.13, the conventional value (arXiv:cond-mat/9604124), which we take at the phonons' root mean square energy", "program": "dft", "known_error": "In our tests on 39 superconductors it gave 0.3 to 5.5 times the measured transition temperature, and typically 1.3 times, on 20 its λ was typically 1.5 times the value inferred from experiment, and a few metals that hardly superconduct, or don't, got transitions of up to 12 K."}, "notes": ["The mesh of phonons stands for a supercell 13 Å wide. The electrons' smearing of 0.4 eV, with which the phonons were calculated, can hide a weak charge-density wave. For the sums over the Fermi surface, the phonons and their coupling were interpolated onto a much denser mesh.", "Our own script gets the gap at 0 K, which is Δ and not 2Δ, from the isotropic transition by Mitrović's fit, the coherence length from that gap, and the penetration depth from λ and the plasma energy, as means over directions for a crystal without defects."], "caution": "Some of these results are doubtful; see the notes after them.", "structure": {"cell": {"a": 7.66, "c": 6.977}, "sites": [["Zr", "4d", 0, 0.5, 0.25], ["Zr", "4f", 0.1582, 0.1582, 0], ["Zr", "4g", 0.3025, 0.6975, 0], ["Al", "8j", 0.3792, 0.3792, 0.2151]], "relaxed_in": "r²SCAN", "starting_structure": "a calculated one from the Materials Project"}, "values": {"electron_phonon_coupling_lambda": 0.98, "lambda_by_the_element_that_moves": {"Zr": 0.85, "Al": 0.13}, "three_lowest_branches_share_of_lambda_percent": 25, "most_strongly_coupled_share_of_the_zone_that_gives_half_of_lambda_percent": 39, "superconducting_temperature_K": 8.0, "superconducting_temperature_at_other_mu_star_K": {"0.10": 9.7, "0.16": 6.5}, "superconducting_temperature_anisotropic_K": 9.3, "superconducting_temperature_by_mcmillans_formula_K": 8.3, "superconducting_temperature_by_allen_and_dynes_formula_K": 8.7, "superconducting_gap_meV": 1.3, "gap_spread_percent": 67, "london_penetration_depth_nm": 100, "coherence_length_nm": 18, "sommerfeld_coefficient_with_phonon_enhancement_mJ_per_K2_per_mol_of_formula_units": 28, "states_of_both_spins_at_fermi_level_per_eV_per_atom": 1.19, "plasma_energy_eV": 2.7, "root_mean_square_fermi_speed_1e6_m_per_s": 0.22, "coupling_weighted_logarithmic_mean_phonon_energy_meV": 12, "coupling_weighted_root_mean_square_phonon_energy_meV": 16, "lambda_times_mean_square_phonon_energy_meV2": 240, "phonon_energy_below_which_half_of_lambda_lies_meV": 12, "highest_phonon_energy_meV": 49}, "ground_state": {"method": "r²SCAN", "program": "dft", "energy_above_hull_meV_per_atom": 37, "magnetic_order": "none"}, "notes_on_the_results": {"notes": ["The density of states is averaged over much less than 0.1 eV, and a mean over that range differs from it.", "The anisotropic transition temperature is from equations that let the gap vary over the Fermi surface, and follow the density of states away from the Fermi level. At a quarter of that temperature, the middle 90% of the states at the Fermi level have gaps of 1.02 to 1.99 meV, a spread of 67% of their mean.", "With an eighth of the points on the mesh for the Fermi surface, λ comes out 1% lower, and the transition 0.3 K lower. The full mesh's density of states is within 3% of the converged one. The phonons' own mesh wasn't refined. At q = (0, 0, 0.5), q = (0.5, 0, 0) and q = (0.5, 0.5, 0.5) in the reciprocal axes of the cell that is given, where a distortion would double the primitive cell, the phonons are merely interpolated, so an instability there could be missed.", "The Fermi level lies on a narrow peak, where the density of states is 27% above its mean over about 0.2 eV either way. The smeared phonons don't feel that peak, and scattering would wash it out, so λ may be too high. Spin fluctuations are left out, and if they are strong here they would lower the transition, or remove it.", "The remaining notes are on the crystal's structure and ground state.", "Learned potentials relaxed some other structures of this formula and put them higher, and DFT didn't calculate them, so one may still be lower."]}, "run_times": {"this_property": ["r²SCAN single point (20 atoms, 36 k-points): 12 s on 4 vCPUs (AMD EPYC).", "r²SCAN single point (20 atoms, 250 k-points): 9 s on 16 vCPUs (AMD EPYC).", "r²SCAN relaxation (20 atoms, 96 k-points, 4 steps): 7 s on 16 vCPUs (AMD EPYC).", "r²SCAN DFPT electron–phonon coupling with its ground state, Boltzmann resistivity and Eliashberg equations (20 atoms, 108 k-points, 4-point q-mesh, 2,048-point fine k- and q-mesh): 93 min on 60 vCPUs (Intel Xeon).", "Together these used 93 vCPU-hours."]}}